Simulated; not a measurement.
{"material": "amorphous C₆₂H₂₁Si₁₇ at 2.788 g/cm³", "family": "covalent amorphous films", "design": {"base": "C", "second": "H", "second_percent": 21, "third": "Si", "third_percent": 17, "fourth": null, "fourth_percent": 0, "packing": 105}, "nominal_atomic_percent": {"C": 62.0, "H": 21.0, "Si": 17.0}, "method": "One cell of this glass, which learned potentials quenched from the melt and DFT then relaxed. One cell's values scatter about the glass's. Springs hindered gas molecules from forming while it was hot, and where there is Si they also hinder any O from bonding to C or H. The density is an input. So fast a quench leaves far more dangling bonds than a real film has, and the composition may really crystallise or unmix. VASP then calculated the cells in r²SCAN+rVV10 at one k-point, without spin. A cell counts as relaxed if no force is over 0.15 eV/Å. A learned potential proposes how the ions follow a strain or a field, and directions in which it slides are pinned. That can leave one cell's modulus a fifth too high. The moduli are Voigt's averages, an upper bound. Neighbours are counted within 0.4 Å of the sum of their covalent radii but not across four-membered rings, and their means are over the atoms other than hydrogen. The mean bond length averages each kind of bond's median, and leaves out bonds to hydrogen. The formation energy is from the elements' crystals and molecules, whose runs had their own cutoff and k-meshes, with no correction. The electrons' responses are plain r²SCAN's. The spectrum is of independent electrons on a finer mesh, with the empty bands raised by HSE06's shift. The index is at 633 nm, from ε∞ in a finite field, with that spectrum's dispersion. A defect's absorption can pull a cell's index below √ε∞.", "check_against_measurements": {"summary": "Against measurements on deposited films, at their measured densities, this method's mean error, and its root-mean-square error in a change, were: Young's modulus 15% high and 31% (9 cases, and 4 with no value); index 31% high and 76% (10 cases, and 7 with no value); dielectric constant κ 4% low and 23% (13 cases, and 1 with no value). Over amorphous materials of all sorts, they were 1% high and 2% for 50 bond lengths, and 1% high and 13% for 53 coordination numbers. The index did no better than predicting no change. No formation energy or thermal conductivity was compared.", "properties": {"Young's modulus": {"bar": "missed, with an error in a change of 31%, against a bar of 22% and 143% for predicting no change", "least_change_taken_as_resolved": "37%"}, "dielectric constant κ": {"bar": "missed, with an error in a change of 23%, against a bar of 15% and 40% for predicting no change", "least_change_taken_as_resolved": "27%"}, "mean bond length": {"bar": "missed, with an error in a change of 2.7% among films, against a bar of 2% and 22% for predicting no change", "least_change_taken_as_resolved": "4%"}, "mean coordination number": {"bar": "missed, with an error in a change of 13% (15% among films), against a bar of 10% and 69% for predicting no change", "least_change_taken_as_resolved": "17%"}}, "failed": {"refractive index": "an error in a change of 76%, against a bar of 3.5% and 18% for predicting no change"}}, "atoms_in_the_cell": {"C": 72, "H": 24, "Si": 20}, "density_g_per_cm3": 2.788, "youngs_modulus_gpa": 290.018, "mean_coordination": 3.739, "mean_bond_length_angstrom": 1.68, "formation_energy_ev_per_atom": 0.418, "pressure_gpa": 20.279, "bulk_modulus_gpa": 221.469, "shear_modulus_gpa": 113.134, "hse06_gap_between_levels_at_gamma_ev": 0.453, "failures": ["It gave no response to a field. The electrons didn't reach self-consistency."], "structure_from_the_learned_potential": {"cubic_cell_side_angstrom": 9.525, "positions_angstrom": {"C": [[8.722, 0.907, 5.993], [8.504, 0.568, 3.476], [3.841, 5.342, 4.284], [2.365, 3.372, 6.513], [5.224, 3.067, 6.503], [3.05, 2.62, 5.489], [2.863, 9.175, 4.393], [7.573, 4.947, 5.021], [1.351, 3.639, 8.712], [8.874, 4.27, 7.453], [8.598, 1.725, 2.504], [1.825, 0.296, 3.424], [2.921, 7.667, 3.928], [7.185, 9.376, 3.736], [7.193, 4.263, 9.288], [5.878, 3.815, 8.632], [1.2, 2.134, 1.312], [1.427, 5.553, 7.164], [2.977, 1.802, 8.424], [0.511, 4.72, 8.177], [8.011, 3.585, 5.431], [0.269, 7.565, 7.98], [1.746, 4.549, 6.144], [9.243, 6.767, 5.701], [8.874, 8.162, 5.246], [8.996, 8.765, 7.696], [1.825, 0.957, 0.975], [8.139, 4.229, 2.63], [6.874, 8.104, 1.754], [1.928, 0.838, 9.029], [0.673, 6.766, 6.825], [5.756, 1.23, 7.961], [4.307, 6.47, 2.133], [1.686, 7.237, 1.914], [7.804, 5.235, 7.28], [4.906, 1.465, 4.607], [8.692, 1.59, 8.228], [8.837, 1.907, 6.926], [8.83, 9.102, 6.357], [4.916, 8.737, 3.239], [4.037, 1.741, 3.442], [8.696, 0.269, 8.662], [8.168, 5.286, 3.705], [0.598, 2.322, 2.609], [3.819, 7.806, 2.671], [4.811, 5.496, 3.188], [1.222, 4.533, 4.803], [7.963, 1.485, 1.163], [2.812, 2.489, 3.992], [7.78, 2.85, 3.121], [8.691, 3.254, 6.584], [4.18, 0.312, 3.961], [1.486, 1.741, 3.712], [5.59, 0.587, 9.319], [6.211, 9.18, 2.564], [6.332, 6.546, 8.76], [7.544, 5.674, 8.66], [2.794, 8.295, 1.622], [8.525, 1.345, 4.715], [8.053, 2.614, 4.503], [5.773, 2.709, 7.671], [7.919, 6.029, 6.05], [7.578, 8.076, 4.383], [4.653, 2.163, 2.15], [1.509, 7.254, 3.417], [0.764, 3.196, 0.444], [2.282, 3.004, 7.907], [2.194, 0.063, 1.972], [8.109, 8.442, 1.039], [8.348, 0.171, 0.49], [3.436, 6.632, 4.925], [4.366, 2.131, 5.782]], "H": [[5.954, 1.61, 4.477], [6.746, 7.744, 4.984], [0.574, 3.664, 4.729], [6.711, 2.668, 2.951], [2.552, 6.431, 5.531], [0.968, 1.769, 4.663], [5.807, 5.781, 3.547], [1.006, 1.269, 8.668], [6.478, 7.475, 8.207], [6.541, 0.733, 7.391], [5.701, 7.915, 6.203], [6.479, 4.905, 4.953], [3.627, 2.14, 9.233], [6.91, 4.65, 7.038], [3.873, 2.021, 1.394], [4.532, 0.373, 9.511], [4.026, 4.35, 0.944], [5.176, 4.117, 6.238], [6.018, 9.119, 9.213], [7.117, 6.749, 6.104], [5.2, 3.485, 9.427], [6.668, 0.36, 4.523], [4.235, 4.677, 5.045], [5.261, 8.094, 4.059]], "Si": [[2.837, 8.87, 6.291], [8.414, 2.846, 9.475], [2.507, 4.292, 3.502], [1.834, 8.656, 8.256], [3.571, 7.824, 9.373], [0.4, 4.203, 2.014], [4.976, 5.491, 8.035], [6.107, 1.156, 1.446], [4.951, 3.984, 2.054], [7.754, 6.907, 2.959], [0.374, 5.97, 4.176], [4.427, 7.175, 6.423], [4.081, 0.937, 7.198], [6.888, 4.811, 1.448], [2.818, 5.691, 8.676], [9.253, 6.158, 9.12], [2.633, 5.674, 1.448], [9.434, 7.183, 1.494], [0.321, 8.765, 3.714], [5.772, 6.848, 0.965]]}}, "structure_relaxed_by_dft": {"cubic_cell_side_angstrom": 9.525, "positions_angstrom": {"C": [[8.674, 0.922, 6.009], [8.474, 0.588, 3.493], [3.885, 5.317, 4.286], [2.342, 3.362, 6.518], [5.183, 3.047, 6.515], [3.034, 2.64, 5.475], [2.854, 9.157, 4.398], [7.593, 4.999, 5.025], [1.342, 3.62, 8.719], [8.889, 4.274, 7.471], [8.565, 1.74, 2.515], [1.822, 0.284, 3.433], [2.918, 7.642, 3.924], [7.165, 9.379, 3.758], [7.193, 4.264, 9.273], [5.907, 3.802, 8.61], [1.155, 2.112, 1.307], [1.47, 5.584, 7.178], [2.993, 1.806, 8.452], [0.528, 4.727, 8.179], [8.018, 3.63, 5.43], [0.324, 7.601, 8.016], [1.73, 4.548, 6.143], [9.284, 6.795, 5.712], [8.895, 8.185, 5.272], [9.011, 8.785, 7.718], [1.839, 0.954, 0.985], [8.087, 4.246, 2.608], [6.847, 8.098, 1.779], [1.93, 0.845, 9.034], [0.724, 6.796, 6.834], [5.769, 1.203, 7.937], [4.312, 6.455, 2.134], [1.681, 7.256, 1.907], [7.816, 5.244, 7.285], [4.886, 1.463, 4.605], [8.67, 1.6, 8.248], [8.801, 1.925, 6.937], [8.815, 9.116, 6.388], [4.911, 8.723, 3.258], [4.02, 1.73, 3.437], [8.727, 0.288, 8.683], [8.158, 5.332, 3.682], [0.567, 2.316, 2.611], [3.823, 7.788, 2.679], [4.829, 5.462, 3.164], [1.227, 4.529, 4.798], [7.923, 1.492, 1.183], [2.791, 2.464, 4.001], [7.751, 2.868, 3.124], [8.675, 3.262, 6.591], [4.166, 0.302, 3.96], [1.467, 1.726, 3.715], [5.612, 0.575, 9.311], [6.193, 9.178, 2.584], [6.332, 6.555, 8.741], [7.547, 5.681, 8.658], [2.815, 8.284, 1.621], [8.489, 1.366, 4.735], [8.045, 2.65, 4.511], [5.776, 2.689, 7.655], [7.97, 6.058, 6.074], [7.61, 8.089, 4.396], [4.614, 2.14, 2.129], [1.506, 7.258, 3.413], [0.756, 3.186, 0.45], [2.288, 2.999, 7.922], [2.211, 0.059, 1.972], [8.071, 8.456, 1.034], [8.332, 0.18, 0.515], [3.461, 6.603, 4.901], [4.326, 2.115, 5.789]], "H": [[5.939, 1.623, 4.505], [6.771, 7.698, 4.962], [0.618, 3.645, 4.666], [6.676, 2.667, 2.989], [2.607, 6.37, 5.547], [0.935, 1.756, 4.665], [5.842, 5.729, 3.497], [1.011, 1.29, 8.689], [6.46, 7.497, 8.199], [6.553, 0.7, 7.37], [5.747, 7.881, 6.143], [6.492, 4.977, 4.994], [3.642, 2.154, 9.258], [6.912, 4.683, 7.031], [3.85, 1.961, 1.363], [4.555, 0.315, 9.488], [3.96, 4.344, 0.837], [5.146, 4.101, 6.255], [6.086, 9.126, 9.235], [7.186, 6.798, 6.167], [5.204, 3.472, 9.388], [6.637, 0.338, 4.555], [4.31, 4.683, 5.055], [5.259, 8.079, 4.079]], "Si": [[2.89, 8.848, 6.285], [8.392, 2.849, 9.496], [2.557, 4.294, 3.482], [1.898, 8.67, 8.256], [3.617, 7.845, 9.389], [0.361, 4.226, 2.037], [4.979, 5.468, 8.013], [6.08, 1.154, 1.459], [4.85, 3.96, 1.977], [7.763, 6.944, 2.946], [0.392, 5.97, 4.175], [4.467, 7.157, 6.369], [4.078, 0.93, 7.224], [6.819, 4.793, 1.434], [2.846, 5.73, 8.681], [9.251, 6.175, 9.103], [2.609, 5.639, 1.462], [9.435, 7.204, 1.446], [0.308, 8.769, 3.737], [5.756, 6.861, 0.931]]}}, "run_times": ["melt and quenches on learned NEPs in LAMMPS, and an anneal on PET-MAD-S 1.6, 6 runs (113 to 116 atoms): 5,766 to 6,343 s each on 4 vCPUs (AMD EPYC).", "r²SCAN+rVV10 relaxation in VASP, 5 runs (113 to 116 atoms): 268 to 409 s each on 16 vCPUs (AMD EPYC, Intel Xeon).", "r²SCAN response to a field in VASP, with no result, 2 runs: 2,161 to 3,716 s each on 16 vCPUs (AMD EPYC, Intel Xeon).", "r²SCAN+rVV10 elastic constants in VASP, 5 runs (113 to 116 atoms): 430 to 692 s each on 16 vCPUs (AMD EPYC, Intel Xeon).", "HSE06 levels in VASP, 3 runs (113 to 116 atoms): 42 to 98 s each on 16 vCPUs (AMD EPYC, Intel Xeon).", "r²SCAN optical spectrum in VASP, 3 runs (113 to 116 atoms): 283 to 365 s each on 16 vCPUs (AMD EPYC).", "r²SCAN response to a field in VASP (116 atoms): 727 s on 16 vCPUs (Intel Xeon).", "r²SCAN+rVV10 force constants in VASP (116 atoms): 346 s on 16 vCPUs (Intel Xeon)."]}